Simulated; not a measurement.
{"formula": "BaRu2Sb2", "space_group": "I4/mmm", "property": "electric field gradients and quadrupole couplings", "method": {"name": "r²SCAN+rVV10", "program": "dft", "known_error": "In our tests on 74 crystals, 83 quadrupole couplings of various elements lay typically 10% from the measured ones, and within 25% four times in five, though small ones can be far off."}, "notes": ["The gradients are for atoms at rest. Vzz is the tensor's principal value of largest size. A coupling is the size of eQVzz/h, for the isotope's tabulated quadrupole moment Q (Stone, IAEA, INDC(NDS)-0833, 2021).", "Spin–orbit coupling is left out, which can move the gradients at and beside Sb. In our tests it moved some heavy elements' by next to nothing, and Bi's in Bi₂Se₃ by over half."], "caution": "Some of these results are doubtful; see the notes after them.", "values": {"sites": {"Ba": {"Vzz_1e21_V_per_m2": -10.1, "asymmetry": 0.0, "isotope": "137Ba", "quadrupole_coupling_size_MHz": 57.6, "highest_NQR_line_MHz": 28.8}, "Ru": {"Vzz_1e21_V_per_m2": 0.81, "asymmetry": 0.0, "isotope": "101Ru", "quadrupole_coupling_size_MHz": 9.0, "highest_NQR_line_MHz": 2.7}, "Sb": {"Vzz_1e21_V_per_m2": 10.3, "asymmetry": 0.0, "Vzz_axis": "along c", "isotope": "121Sb", "quadrupole_coupling_size_MHz": 136, "highest_NQR_line_MHz": 40.7}}}, "structure": {"cell": {"a": 4.461, "c": 12.095}, "sites": [["Ba", "2a", 0, 0, 0], ["Ru", "4d", 0, 0.5, 0.25], ["Sb", "4e", 0, 0, 0.3565]], "relaxed_in": "r²SCAN+rVV10", "starting_structure": "a calculated one from the Materials Project"}, "ground_state": {"method": "r²SCAN+rVV10", "program": "dft", "energy_above_hull_meV_per_atom": 58, "magnetic_order": "none"}, "notes_on_the_results": {"notes": ["By Löwdin's projections, Sb's p orbital along the axis of Vzz holds 1.08 electrons, and the two across it 1.13 each on average. These counts move charge from anions to cations, so they compare only between sites with like neighbours, and to about 0.03 electron. In our tests an imbalance of under 0.2 electron followed the gradient poorly.", "At Ba and Ru, a coarser mesh of k-points may change the gradient by up to a quarter, or by 0.04 × 10²¹ V/m² where it is small."]}, "run_times": {"this_property": ["r²SCAN+rVV10 single point with electric field gradients (5 atoms, 3,888 k-points): 8 s on 16 vCPUs (AMD EPYC).", "r²SCAN+rVV10 single point with electric field gradients (5 atoms, 1,600 k-points): 16 s on 4 vCPUs (AMD EPYC).", "r²SCAN+rVV10 single point (5 atoms, 800 k-points): 15 s on 4 vCPUs (AMD EPYC).", "Together these used 4.2 vCPU-minutes."]}}